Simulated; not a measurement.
{"formula": "HfTi3O8", "space_group": "P-1", "property": "point defect", "of": {"defect": "interstitial Ti"}, "method": {"name": "DD-RSH-CAM supercell at one k-point, with the atoms held where r²SCAN left them after a search in PBEsol, and corrected for its size", "program": "Our DFT code for the hybrid's energies, with VASP 6.6.1 for the search and the defect's orbitals, our DFT code for the band gap and the permittivities, and pydefect 0.10.1 for the correction", "known_error": "This sort of defect wasn't checked systematically, but donors' levels deeper than 0.1 eV were 0.4 eV from measured ones on average, and anion vacancies' 0.2 eV. Those checks against measurement, and any on this hybrid's levels in the notes, took its energies from VASP, and weren't repeated with our DFT code's, which are used here."}, "notes": ["Charges from +4 to +2 were calculated, in a supercell of 96 atoms whose images lie 10.3 Å apart. There, at one mean-value k-point, away from Γ, VASP relaxed six defect structures with PBEsol, and then, with r²SCAN, the best at each charge that the defect held. A relaxation stops, often at its first step in the second functional, once it is predicted to gain under 4 meV more in the first or 8 meV in the second, and that gain is counted. One that runs out of steps may have up to 50 meV left. The size correction (after Kumagai and Oba) uses a static permittivity of 20 to 37 by axis.", "Where Ti has a partly filled d or f shell, its levels are less sure, since its structures and spins are r²SCAN's, and a hybrid too can misplace such a shell.", "Each charge's spin was chosen in PBEsol, at a k-point that splits degenerate levels, so a higher one may be the true one. Only its likeliest places were calculated, so a lower one may have been missed. Only the nearest neighbours are listed, so longer bonds may be left out.", "The remaining notes are on the crystal's structure and ground state.", "The gap in r²SCAN is typically 20 to 30% too narrow, by our tests."], "caution": "Some of these results are doubtful; see the notes after them.", "values": {"host_band_gap_eV": 4.87, "stable_charges": null, "transition_levels": [{"charges": "+4/+3", "above_valence_band_eV": 3.08, "below_conduction_band_eV": 1.78}, {"charges": "+3/+2", "above_valence_band_eV": 3.8, "below_conduction_band_eV": 1.06}, {"charges": "+2/+1", "above_valence_band_eV": null, "below_conduction_band_eV": null}, {"charges": "+1/0", "above_valence_band_eV": null, "below_conduction_band_eV": null}]}, "structure": {"cell": {"a": 4.891, "b": 5.16, "c": 9.853, "alpha": 91.16, "beta": 90.99, "gamma": 99.23}, "sites": [["Hf", "2i", 0.2148, 0.2923, 0.228], ["Ti", "2i", 0.2172, 0.2761, 0.7245], ["Ti", "2i", 0.2349, 0.7904, 0.5234], ["Ti", "2i", 0.2372, 0.7901, 0.0265], ["O", "2i", 0.0377, 0.0412, 0.3764], ["O", "2i", 0.0461, 0.0427, 0.8702], ["O", "2i", 0.0598, 0.5562, 0.3781], ["O", "2i", 0.0687, 0.5327, 0.881], ["O", "2i", 0.4231, 0.6312, 0.6524], ["O", "2i", 0.4411, 0.1368, 0.5934], ["O", "2i", 0.4409, 0.6567, 0.1605], ["O", "2i", 0.4441, 0.1448, 0.0863]], "relaxed_in": "r²SCAN", "starting_structure": "an ordered model of a disordered alloy, made by putting other elements into a structure from the Materials Project or the Crystallography Open Database and relaxing it with the learned potential PET-OMat"}, "ground_state": {"method": "r²SCAN", "program": "our DFT code", "energy_above_hull_meV_per_atom": 50, "magnetic_order": "none"}, "notes_on_the_results": {"notes": ["VASP then ran DD-RSH-CAM on three of the defect's structures and on the perfect cell, with the atoms held. Those are the states that were stable in r²SCAN or might become so, and the hybrid hasn't tested any other charge. The valence-band top is the perfect cell's highest level, moved by r²SCAN's step from its k-point to the true top, and the gap of 4.9 eV is DD-RSH-CAM's by our DFT code. These values leave out spin–orbit coupling, which hardly changes the ground state's gap. DD-RSH-CAM's share of exact exchange falls from 100% at short range to 16% at long range, which is the inverse of the crystal's electronic permittivity, and is half way between at 0.3 Å. Where a band edge is made of d levels whose shell isn't full, DD-RSH-CAM's gap can be far too wide: by 1 to 3 eV in the monoxides from MnO to NiO (Liu et al., 2020, J. Phys.: Condens. Matter 32, 015502). In our tests it is 0.7 eV too wide in TiO₂, whose shell is empty, and in LiCoO₂, whose cobalt has no moment, it is 6.5 eV where HSE06 gives 4.2. Our DFT code then ran each of VASP's DD-RSH-CAM supercells again, with its own PAW files, starting from VASP's spins, and sought no other spin. The hybrid's energies and forces, the potentials for its size corrections and the perfect cell's levels are all our DFT code's. VASP's runs give only the shapes and heights of the defect's orbitals, which decide whether a state counts, and the atoms' shares of the spin.", "As the Fermi level rises through the gap, the defect's charge seems to go from +4 to +3, then +2, then +1, then 0. (+4/+3) lies 3.08 eV above the valence-band top and 1.78 eV below the conduction-band bottom. (+3/+2) lies 3.80 eV above the valence-band top and 1.06 eV below the conduction-band bottom. (+2/+1) isn't settled: at a charge of +1, its electron might trap itself in so polar a crystal, and no distortion that would trap it was calculated. (+1/0) isn't settled: at a charge of +1, its electron might trap itself in so polar a crystal, and no distortion that would trap it was calculated. It isn't known whether the defect can turn negative.", "Counting from the valence-band top, the study from r²SCAN's energies, in HSE06's gap of 4.1 eV, has (+4/+3) at 2.39 eV; (+3/+2) at 3.06 eV; (+2/+1) not settled; (+1/0) not settled. That puts (+4/+3) 1.66 eV and (+3/+2) 1.00 eV below HSE06's conduction-band bottom. Not all of that study's levels are settled. That study's figures are by VASP.", "At a charge of +4, it has 6 O at 1.88 to 2.23 Å, and one Ti atom has moved 0.7 Å away from it. At a charge of +3, with one unpaired electron and 91% of the atoms' spin on two Ti, it has 6 O at 1.91 to 2.17 Å. At a charge of +2, it has 7 O at 1.95 to 2.21 Å and 1 Ti at 2.35 Å.", "At a charge of +2, DD-RSH-CAM leaves a force of 0.8 eV/Å, net of any in the perfect cell, on an atom, so that state might gain up to some tenths of an eV by relaxing."]}, "run_times": {"this_property": ["Our DFT code, r²SCAN DFPT permittivity and Born charges with their ground state (24 atoms, 64 k-points, 64-point k-mesh for the density and further k-points of its own for the field's response): 26 s on 16 vCPUs (AMD EPYC).", "Our DFT code, RPA@r²SCAN dielectric matrix at one q-point with its ground state (24 atoms, 4 k-points, 1,023 empty bands, 150 eV screening cutoff): 27 s on 16 vCPUs (AMD EPYC).", "Our DFT code, DD-RSH-CAM single point (24 atoms, 50 k-points): 3.0 min on 16 vCPUs (AMD EPYC).", "Our DFT code, DD-RSH-CAM's screened stand-in single point with band energies (24 atoms, 50 k-points, bands at 5 k-points): 4.3 min on 16 vCPUs (AMD EPYC).", "Our DFT code, r²SCAN single point (24 atoms, 40 k-points): 13 s on 4 vCPUs (AMD EPYC).", "Our DFT code, HSE06 single point with band energies (24 atoms, 50 k-points, bands at 5 k-points): 3.5 min on 16 vCPUs (AMD EPYC).", "Our DFT code, r²SCAN single point with band energies (24 atoms, 96 k-points, bands at 4 k-points): 9 s on 16 vCPUs (AMD EPYC).", "Our DFT code, r²SCAN DFPT Γ-point phonons, permittivity and Born charges with their ground state (24 atoms, 64 k-points, 64-point k-mesh for the density and further k-points of its own for the field's response): 1.7 min on 16 vCPUs (AMD EPYC).", "pydefect, finite-size charge corrections, 15 runs: 2 to 5 s each on 4 vCPUs, summing to 38 s.", "Our DFT code, DD-RSH-CAM single point of a supercell, 4 runs (1 k-point): from 5.3 min (96 atoms) to 9.2 min (97 atoms, spin-polarised) on 4 vCPUs (Intel Xeon), summing to 28 min.", "Its runs, timed or not, include those on the perfect crystal, and the semilocal search for the defect's structures."]}}